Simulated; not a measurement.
{"formula": "Li2Ti2Pt2GaAl", "space_group": "P-4m2", "property": "Bader charges", "method": {"name": "r²SCAN, with Bader's analysis of the density", "program": "our DFT code", "known_error": "In our tests on over 100 crystals, our DFT code's and VASP's mean charges of an element differed by 0.01 e in the median, and by about 0.3 e at most, in perchlorates, where our DFT code's match a calculation with all the electrons."}, "notes": ["A Bader charge is not an oxidation state: in a salt it's usually smaller, and in an alloy it also counts how the atoms share the space.", "Our own script averages the atoms' charges, and gives any maximum of the density on a bond between two like atoms of a non-metal or metalloid to those atoms.", "The values leave out spin–orbit coupling.", "The remaining notes are on the crystal's structure and ground state.", "In an intermetallic compound, boride, carbide or silicide of a transition metal, the gap in r²SCAN can be too wide as well as too narrow."], "structure": {"cell": {"a": 4.314, "c": 6.106}, "sites": [["Li", "2g", 0, 0.5, 0.246], ["Ti", "1a", 0, 0, 0], ["Ti", "1c", 0.5, 0.5, 0.5], ["Pt", "2g", 0, 0.5, 0.7458], ["Ga", "1b", 0.5, 0.5, 0], ["Al", "1d", 0, 0, 0.5]], "relaxed_in": "r²SCAN", "starting_structure": "a calculated one from the Open Quantum Materials Database"}, "values": {"mean_charges_e": {"Li": 0.83, "Ti": 1.42, "Pt": -3.02, "Ga": -0.06, "Al": 1.6}, "mean_basin_volumes_Å3": {"Li": 3.1, "Ti": 10.7, "Pt": 30.6, "Ga": 16.3, "Al": 8.3}}, "ground_state": {"method": "r²SCAN", "program": "our DFT code", "energy_above_hull_meV_per_atom": 0, "magnetic_order": "none"}, "run_times": {"this_property": ["Our DFT code, r²SCAN single point with Bader charges (8 atoms, 360 k-points): 41 s on 4 vCPUs (Intel Xeon)."]}}